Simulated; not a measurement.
{"formula": "Sc3ZrCo2", "space_group": "Pmc2_1", "property": "plasma frequency and Fermi velocity", "method": {"name": "r²SCAN", "program": "The DFT code and BoltzTraP2 26.3.1", "known_error": "In our tests on 28 metals, its plasma frequencies missed the measured ones by 13% in the median and were mostly too high, most of all in the magnets Fe and FeSn, at 1.7 and 2.6 times the measured."}, "notes": ["BoltzTraP2 interpolated the bands from 1096 irreducible k-points. The sums over the Fermi surface are at 300 K, without spin–orbit coupling. The plasma frequency is Drude's, unscreened. All electrons are taken to have one mean free path λ, which isn't calculated. Correlations that make electrons heavier are left out.", "The remaining notes are on the crystal's structure and ground state.", "r²SCAN puts the magnetic metals Cr, Fe and Co too low in energy beside many of their compounds, so one that has been made can seem unstable, most of all where that element is among its competing phases."], "structure": {"cell": {"a": 4.428, "b": 7.872, "c": 6.283}, "sites": [["Sc", "2a", 0, 0.0855, 0], ["Sc", "2a", 0, 0.3307, 0.377], ["Sc", "2b", 0.5, 0.1639, 0.6621], ["Zr", "2b", 0.5, 0.4199, 0.0362], ["Co", "2a", 0, 0.3459, 0.7899], ["Co", "2b", 0.5, 0.1667, 0.2481]], "relaxed_in": "r²SCAN", "starting_structure": "a calculated one from the Alexandria database"}, "values": {"plasma_frequency_eV": 2.22, "rms_fermi_velocity_1e5_m_per_s": 1.96, "resistivity_times_mean_free_path_1e-16_ohm_m2": 21.2, "lowest_plasma_frequency_eV": 1.75, "highest_plasma_frequency_eV": 2.92, "resistivity_times_mean_free_path_along_best_axis_1e-16_ohm_m2": 12.0, "resistivity_times_mean_free_path_along_worst_axis_1e-16_ohm_m2": 36.4}, "ground_state": {"method": "r²SCAN", "program": "dft", "energy_above_hull_meV_per_atom": 112, "magnetic_order": "none"}, "notes_on_the_results": {"notes": ["The plasma frequency is 2.92 eV along a, 1.78 along b and 1.75 along c, with a root mean square of 2.22. On their own k-mesh, these sums have 0.89 states per eV and atom at the Fermi level.", "The resistivity times λ is 12.0 × 10⁻¹⁶ Ω m² along a, 32.3 along b and 36.4 along c, with a harmonic mean of 21.2."]}, "run_times": {"this_property": ["r²SCAN single point with band energies, 7 runs (12 atoms, 200 k-points): from 15 s (bands at 75 k-points) to 87 s (bands at 1,096 k-points) on 16 vCPUs (AMD EPYC), summing to 4.8 min.", "BoltzTraP2, band interpolation and Boltzmann transport, 4 runs (12 atoms, 10 bands): from 3 s (168 irreducible k-points) to 8 s (1,096 irreducible k-points) on 4 vCPUs (AMD EPYC), summing to 19 s.", "Together these used 78 vCPU-minutes."]}}